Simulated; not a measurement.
{"formula": "LuMnO3", "space_group": "P6_3cm", "property": "relaxed structure and ground state", "method": {"name": "r²SCANh", "program": "dft", "in_general": "The crystal is relaxed with density functional theory in a plane-wave PAW code, using r²SCANh, a hybrid of r²SCAN with a tenth of exact exchange, with spin. DFT starts from a learned potential's guess (PET-MAD or PET-OMat) where that lies near the starting structure, and from the starting structure too where the guess goes far. A few collinear magnetic orders are tried wherever a moment survives, and the relaxation keeps the starting symmetry unless such an order lowers it. All this is at 0 K, for perfectly ordered crystals, without zero-point energy, spin–orbit coupling, a Hubbard U or long-range dispersion forces. Here r²SCAN relaxes each crystal first and searches its magnetic orders. r²SCANh then relaxes it again on a coarser k-mesh, and its energy is corrected to the usual mesh by the change that r²SCAN shows between the two. That leaves an error of about 2 meV per atom in an insulator, and up to 20 in a metal. Where both functionals give a crystal no moments and a gap of over 0.15 eV, and r²SCAN shows that the coarser mesh displaces its structure, that is corrected in the same way."}, "values": {"volume_Å3_per_atom": 11.85, "density_g_per_cm3": 7.79, "formation_energy_eV_per_atom": -3.045, "band_gap_eV": 2.11, "least_direct_gap_eV": 2.11, "magnetic_order": "ferrimagnetic", "net_spin_moment_μB_per_formula_unit": 1.33, "largest_atomic_spin_moment_μB": 3.22}, "structure": {"cell": {"a": 6.013, "c": 11.352}, "sites": [["Lu", "2a", 0, 0, 0], ["Lu", "4b", "1/3", "2/3", 0.0463], ["Mn", "6c", 0.3336, 0, 0.2764], ["O", "2a", 0, 0, 0.3017], ["O", "4b", "1/3", "2/3", 0.2551], ["O", "6c", 0.3042, 0, 0.1124], ["O", "6c", 0.3621, 0, 0.4399]], "relaxed_in": "r²SCANh", "starting_structure": "a measured one from the Crystallography Open Database", "before_relaxation": {"space_group": "P6_3cm", "cell": {"a": 6.038, "c": 11.361}, "sites": [["Lu", "2a", 0, 0, 0], ["Lu", "4b", "1/3", "2/3", 0.0436], ["Mn", "6c", 0.3355, 0, 0.2747], ["O", "2a", 0, 0, 0.3024], ["O", "4b", "1/3", "2/3", 0.2549], ["O", "6c", 0.307, 0, 0.1097], ["O", "6c", 0.3614, 0, 0.4377]]}}, "measured": ["Measured at 293 K: a = 6.038 Å and c = 11.361 Å (Acta Crystallographica E, 2001; COD 2200582). The relaxed volume is 0.9% smaller. In the measured cell, the relaxed fractional coordinates put every atom within 0.03 Å of its measured place."], "notes_on_the_results": {"notes": ["Relaxed LuMnO₃: space group P6_3cm, 30 atoms in the primitive cell, 11.85 Å³ per atom, 7.79 g/cm³", "Neighbours: Lu1 and Lu2 have 7 O at 2.23 to 2.37 Å. Mn has 5 O at 1.86 to 2.03 Å [MnO₅ trigonal bipyramid]. O1 and O2 have 3 Mn at 2.02 to 2.03 Å and 1 Lu at 2.25 to 2.37 Å. O3 and O4 have 1 Mn at 1.86 to 1.87 Å and 3 Lu at 2.23 to 2.28 Å. The shortest Lu–Mn distance is 3.24 Å, Mn–Mn 3.47 Å and Lu–Lu 3.47 Å.", "Formation energy: −3.045 eV per atom, from hcp Lu (space group P6_3/mmc, ferromagnetic in the lowest state that our search found in r²SCANh, unlike the real metal), antiferromagnetic δ-Mn (space group Im-3m, not its usual form) and O₂ molecules.", "Magnetism: undecided, since the lowest states are too close to rank with confidence. One has opposed spins and no net moment, and the results here are for another, which is ferrimagnetic, with a net moment of 1.33 μB per formula unit (μ₀M = 0.262 T). That doubt is from r²SCAN's search. Spins are opposed in 2/3 of the Mn–Mn pairs at 3.47 Å. The moments within atomic spheres, whose radii are about 0.4 of each atom's shortest bond and so grow with it, are Mn 3.22 and −3.17 μB. r²SCAN searched the magnetic orders from 13 collinear starts, and its best with opposed spins was then relaxed in r²SCANh, as were parallel spins. In r²SCANh it lies 59 meV per Mn below them. On r²SCANh's own k-mesh, which can miss the band edges, the parallel state's gap is 0.62 eV, against this one's 2.11. In r²SCAN itself, the best order with opposed spins lies 58 meV per Mn below parallel spins. The parallel state has little or no gap there.", "r²SCAN had relaxed the crystal to 11.86 Å³ per atom.", "Band gap (r²SCANh): 2.11 eV, direct, at Γ. Both edges belong to the majority spin. On this structure r²SCAN's gap is 1.02 eV, and direct."], "on_the_method": {"caveats": ["Its ground state is ferrimagnetic by opposed spins, unequal in size or number, on sites that are all alike in the starting structure."]}}, "run_times": {"this_calculation": ["r²SCAN single point, 3 runs (30 atoms, spin-polarised): from 27 s (32 k-points) to 30 s (18 k-points) on 4 vCPUs (AMD EPYC), summing to 84 s.", "r²SCAN single point, 23 runs (spin-polarised): from 14 s (30 atoms, 75 k-points, light settings) to 3.8 min (60 atoms, 72 k-points) on 16 vCPUs, summing to 23 min.", "r²SCAN relaxation, 4 runs (spin-polarised): from 30 s (30 atoms, 32 k-points, 5 steps) to 76 s (30 atoms, 75 k-points, 5 steps) on 16 vCPUs, summing to 3.8 min.", "r²SCANh single point, 2 runs (30 atoms, 18 k-points, spin-polarised): 46 to 55 s each on 32 vCPUs (AMD EPYC).", "r²SCANh single point (30 atoms, 24 k-points, spin-polarised): 89 s on 16 vCPUs (AMD EPYC).", "PBEsol+U single point, 4 runs (30 atoms, spin-polarised): from 20 s (12 k-points) to 34 s (18 k-points) on 4 vCPUs (AMD EPYC), summing to 1.7 min.", "PBEsol+U search for the lowest filling of the orbitals, 2 runs (30 atoms, spin-polarised, light settings): 40 s (12 k-points) and 74 s (18 k-points) on 4 vCPUs (AMD EPYC).", "r²SCANh single point, 2 runs (30 atoms, 18 k-points, spin-polarised): 2.4 to 3.1 min each on 32 vCPUs (AMD EPYC).", "r²SCANh relaxation, 2 runs (30 atoms, 18 k-points, spin-polarised): 89 s (4 steps) and 2.8 min (5 steps) on 32 vCPUs.", "r²SCAN single point with band energies, 2 runs (30 atoms, 108 k-points, spin-polarised): 31 s (bands at 4 k-points) and 51 s (bands at 57 k-points) on 16 vCPUs (AMD EPYC).", "Together these used 14 vCPU-hours."]}}